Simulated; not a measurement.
{"series": "H in the O vacancy → the vacancy + H on a nearby anion, in a cell of charge +1, at the vacancy that O263 leaves in a stack of Al₂O₃ on Al₀.₂₅Ga₀.₇₅N(0001), and in stacks of the same bonding, by the channel's share of Al", "what_changes": "the channel's share of Al", "about": "These values are gathered from the members' own records, and the series may have further members that aren't given here. A pair of members is compared in the methods that have both. The methods disagree on it if two put it in opposite orders, each by more than any stated margin, and it's otherwise too close to tell if one is within that margin. Signs are counted likewise. A percentage is null where the mean size is within the margin. Agreement between methods doesn't show that they're right.", "quantities": [{"quantity": "the barrier from the start, in eV", "methods_and_checks": [{"for": ["0%: a vacancy of O, with GaN"], "about": "Plane-wave PAW DFT, with waves that fade out about a cutoff of 510 eV and end at 561, the one k-point (¼, ¼, ¼) and 0.01 eV of Gaussian smearing. A learned potential proposed each route, and r²SCAN and HSE06 each relaxed its ends and its elastic band, unless a member's note says otherwise. The other hybrids are single points on HSE06's path, and the other functionals on r²SCAN's. Each member has its own lowest route, so the partner atoms can differ, as well as what the series changes. A route has a start and an end. Each is this route's own local minimum, with the reactants or the products side by side, and their lowest form can lie well under it. Against 10 measured activation energies of H₂'s reaction with dangling bonds and of the H's loss, with zero-point terms, HSE06 was 0.35 eV off on average (16% of their size). That missed our marks, but beat predicting no change between like cases. The others' mean misses were: HISS 0.36 eV (17%), r²SCAN 0.39 eV (18%). At the Si and Ge of a channel, its barriers counted from H₂ in the gas were on average 0.33 eV too low (21%), and its energies to free an H atom 0.48 eV too high (18%). Some of the measured barriers count from H₂ dissolved in the oxide, which could move that first error by 0.1 eV (6%) either way. Those are all in Si, SiGe, SiC or SiO₂, and no other material's, passivant's or step's energy was checked. On Al₂O₃ on GaN(0001): The disorder of so small a cell leaves a built-in field of about 0.9 V/nm in the film, in HSE06, which shifts its levels with depth. The Al₂O₃ has partly ordered, following the crystal, with its O in five planes, so it is no true glass, though its band edges are taken as the glass's."}, {"for": ["25%: a vacancy of O, with Al₀.₂₅Ga₀.₇₅N"], "about": "Plane-wave PAW DFT, with waves that fade out about a cutoff of 510 eV and end at 561, the one k-point (¼, ¼, ¼) and 0.01 eV of Gaussian smearing. A learned potential proposed each route, and r²SCAN and HSE06 each relaxed its ends and its elastic band, unless a member's note says otherwise. The other hybrids are single points on HSE06's path, and the other functionals on r²SCAN's. Each member has its own lowest route, so the partner atoms can differ, as well as what the series changes. A route has a start and an end. Each is this route's own local minimum, with the reactants or the products side by side, and their lowest form can lie well under it. Against 10 measured activation energies of H₂'s reaction with dangling bonds and of the H's loss, with zero-point terms, HSE06 was 0.35 eV off on average (16% of their size). That missed our marks, but beat predicting no change between like cases. The others' mean misses were: HISS 0.36 eV (17%), r²SCAN 0.39 eV (18%). At the Si and Ge of a channel, its barriers counted from H₂ in the gas were on average 0.33 eV too low (21%), and its energies to free an H atom 0.48 eV too high (18%). Some of the measured barriers count from H₂ dissolved in the oxide, which could move that first error by 0.1 eV (6%) either way. Those are all in Si, SiGe, SiC or SiO₂, and no other material's, passivant's or step's energy was checked. On Al₂O₃ on Al₀.₂₅Ga₀.₇₅N(0001): The disorder of so small a cell leaves a built-in field of about 0.6 V/nm in the film, in HSE06, which shifts its levels with depth. The Al₂O₃ has partly ordered, following the crystal, with its O in five planes, so it is no true glass, though its band edges are taken as the glass's."}], "members": [{"member": "0%: a vacancy of O, with GaN", "note": "The two paths differ in whether Al178–O217 changes, so some of the functionals' spread may come from that.", "HSE06": 3.15, "HISS": 3.41, "r²SCAN": 3.23}, {"member": "25%: a vacancy of O, with Al₀.₂₅Ga₀.₇₅N", "HSE06": 3.12, "HISS": 3.4, "r²SCAN": 3.18}], "agreement": {"margin": 0.05, "all methods": {"on_each_member's_sign": {"agree": 2, "disagree": 0}, "on_each_pair's_order": {"agree": 0, "disagree": 0, "too_close_to_tell": 1}}, "HISS against HSE06": {"on_each_member's_sign": {"agree": 2, "disagree": 0}, "on_each_pair's_order": {"agree": 0, "disagree": 0, "too_close_to_tell": 1}, "mean_difference": 0.27, "mean_absolute_difference_as_percent_of_the_mean_size": 8.6, "mean_absolute_difference_in_changes_between_members_as_percent_of_their_mean_size": null}, "r²SCAN against HSE06": {"on_each_member's_sign": {"agree": 2, "disagree": 0}, "on_each_pair's_order": {"agree": 0, "disagree": 0, "too_close_to_tell": 1}, "mean_difference": 0.07, "mean_absolute_difference_as_percent_of_the_mean_size": 2.2, "mean_absolute_difference_in_changes_between_members_as_percent_of_their_mean_size": null}}}, {"quantity": "the reverse barrier, in eV", "methods_and_checks": [{"for": ["0%: a vacancy of O, with GaN"], "about": "Plane-wave PAW DFT, with waves that fade out about a cutoff of 510 eV and end at 561, the one k-point (¼, ¼, ¼) and 0.01 eV of Gaussian smearing. A learned potential proposed each route, and r²SCAN and HSE06 each relaxed its ends and its elastic band, unless a member's note says otherwise. The other hybrids are single points on HSE06's path, and the other functionals on r²SCAN's. Each member has its own lowest route, so the partner atoms can differ, as well as what the series changes. A route has a start and an end. Each is this route's own local minimum, with the reactants or the products side by side, and their lowest form can lie well under it. Against 10 measured activation energies of H₂'s reaction with dangling bonds and of the H's loss, with zero-point terms, HSE06 was 0.35 eV off on average (16% of their size). That missed our marks, but beat predicting no change between like cases. The others' mean misses were: HISS 0.36 eV (17%), r²SCAN 0.39 eV (18%). At the Si and Ge of a channel, its barriers counted from H₂ in the gas were on average 0.33 eV too low (21%), and its energies to free an H atom 0.48 eV too high (18%). Some of the measured barriers count from H₂ dissolved in the oxide, which could move that first error by 0.1 eV (6%) either way. Those are all in Si, SiGe, SiC or SiO₂, and no other material's, passivant's or step's energy was checked. On Al₂O₃ on GaN(0001): The disorder of so small a cell leaves a built-in field of about 0.9 V/nm in the film, in HSE06, which shifts its levels with depth. The Al₂O₃ has partly ordered, following the crystal, with its O in five planes, so it is no true glass, though its band edges are taken as the glass's."}, {"for": ["25%: a vacancy of O, with Al₀.₂₅Ga₀.₇₅N"], "about": "Plane-wave PAW DFT, with waves that fade out about a cutoff of 510 eV and end at 561, the one k-point (¼, ¼, ¼) and 0.01 eV of Gaussian smearing. A learned potential proposed each route, and r²SCAN and HSE06 each relaxed its ends and its elastic band, unless a member's note says otherwise. The other hybrids are single points on HSE06's path, and the other functionals on r²SCAN's. Each member has its own lowest route, so the partner atoms can differ, as well as what the series changes. A route has a start and an end. Each is this route's own local minimum, with the reactants or the products side by side, and their lowest form can lie well under it. Against 10 measured activation energies of H₂'s reaction with dangling bonds and of the H's loss, with zero-point terms, HSE06 was 0.35 eV off on average (16% of their size). That missed our marks, but beat predicting no change between like cases. The others' mean misses were: HISS 0.36 eV (17%), r²SCAN 0.39 eV (18%). At the Si and Ge of a channel, its barriers counted from H₂ in the gas were on average 0.33 eV too low (21%), and its energies to free an H atom 0.48 eV too high (18%). Some of the measured barriers count from H₂ dissolved in the oxide, which could move that first error by 0.1 eV (6%) either way. Those are all in Si, SiGe, SiC or SiO₂, and no other material's, passivant's or step's energy was checked. On Al₂O₃ on Al₀.₂₅Ga₀.₇₅N(0001): The disorder of so small a cell leaves a built-in field of about 0.6 V/nm in the film, in HSE06, which shifts its levels with depth. The Al₂O₃ has partly ordered, following the crystal, with its O in five planes, so it is no true glass, though its band edges are taken as the glass's."}], "members": [{"member": "0%: a vacancy of O, with GaN", "note": "The two paths differ in whether Al178–O217 changes, so some of the functionals' spread may come from that.", "HSE06": 0.32, "HISS": 0.31, "r²SCAN": 0.23}, {"member": "25%: a vacancy of O, with Al₀.₂₅Ga₀.₇₅N", "HSE06": 0.35, "HISS": 0.35, "r²SCAN": 0.26}], "agreement": {"margin": 0.05, "all methods": {"on_each_member's_sign": {"agree": 2, "disagree": 0}, "on_each_pair's_order": {"agree": 0, "disagree": 0, "too_close_to_tell": 1}}, "HISS against HSE06": {"on_each_member's_sign": {"agree": 2, "disagree": 0}, "on_each_pair's_order": {"agree": 0, "disagree": 0, "too_close_to_tell": 1}, "mean_difference": -0.005, "mean_absolute_difference_as_percent_of_the_mean_size": 1.5, "mean_absolute_difference_in_changes_between_members_as_percent_of_their_mean_size": null}, "r²SCAN against HSE06": {"on_each_member's_sign": {"agree": 2, "disagree": 0}, "on_each_pair's_order": {"agree": 0, "disagree": 0, "too_close_to_tell": 1}, "mean_difference": -0.09, "mean_absolute_difference_as_percent_of_the_mean_size": 26.9, "mean_absolute_difference_in_changes_between_members_as_percent_of_their_mean_size": null}}}, {"quantity": "the reaction energy, in eV", "methods_and_checks": [{"for": ["0%: a vacancy of O, with GaN"], "about": "Plane-wave PAW DFT, with waves that fade out about a cutoff of 510 eV and end at 561, the one k-point (¼, ¼, ¼) and 0.01 eV of Gaussian smearing. A learned potential proposed each route, and r²SCAN and HSE06 each relaxed its ends and its elastic band, unless a member's note says otherwise. The other hybrids are single points on HSE06's path, and the other functionals on r²SCAN's. Each member has its own lowest route, so the partner atoms can differ, as well as what the series changes. A route has a start and an end. Each is this route's own local minimum, with the reactants or the products side by side, and their lowest form can lie well under it. Against 10 measured activation energies of H₂'s reaction with dangling bonds and of the H's loss, with zero-point terms, HSE06 was 0.35 eV off on average (16% of their size). That missed our marks, but beat predicting no change between like cases. The others' mean misses were: HISS 0.36 eV (17%), r²SCAN 0.39 eV (18%). At the Si and Ge of a channel, its barriers counted from H₂ in the gas were on average 0.33 eV too low (21%), and its energies to free an H atom 0.48 eV too high (18%). Some of the measured barriers count from H₂ dissolved in the oxide, which could move that first error by 0.1 eV (6%) either way. Those are all in Si, SiGe, SiC or SiO₂, and no other material's, passivant's or step's energy was checked. On Al₂O₃ on GaN(0001): The disorder of so small a cell leaves a built-in field of about 0.9 V/nm in the film, in HSE06, which shifts its levels with depth. The Al₂O₃ has partly ordered, following the crystal, with its O in five planes, so it is no true glass, though its band edges are taken as the glass's."}, {"for": ["25%: a vacancy of O, with Al₀.₂₅Ga₀.₇₅N"], "about": "Plane-wave PAW DFT, with waves that fade out about a cutoff of 510 eV and end at 561, the one k-point (¼, ¼, ¼) and 0.01 eV of Gaussian smearing. A learned potential proposed each route, and r²SCAN and HSE06 each relaxed its ends and its elastic band, unless a member's note says otherwise. The other hybrids are single points on HSE06's path, and the other functionals on r²SCAN's. Each member has its own lowest route, so the partner atoms can differ, as well as what the series changes. A route has a start and an end. Each is this route's own local minimum, with the reactants or the products side by side, and their lowest form can lie well under it. Against 10 measured activation energies of H₂'s reaction with dangling bonds and of the H's loss, with zero-point terms, HSE06 was 0.35 eV off on average (16% of their size). That missed our marks, but beat predicting no change between like cases. The others' mean misses were: HISS 0.36 eV (17%), r²SCAN 0.39 eV (18%). At the Si and Ge of a channel, its barriers counted from H₂ in the gas were on average 0.33 eV too low (21%), and its energies to free an H atom 0.48 eV too high (18%). Some of the measured barriers count from H₂ dissolved in the oxide, which could move that first error by 0.1 eV (6%) either way. Those are all in Si, SiGe, SiC or SiO₂, and no other material's, passivant's or step's energy was checked. On Al₂O₃ on Al₀.₂₅Ga₀.₇₅N(0001): The disorder of so small a cell leaves a built-in field of about 0.6 V/nm in the film, in HSE06, which shifts its levels with depth. The Al₂O₃ has partly ordered, following the crystal, with its O in five planes, so it is no true glass, though its band edges are taken as the glass's."}], "members": [{"member": "0%: a vacancy of O, with GaN", "note": "The two paths differ in whether Al178–O217 changes, so some of the functionals' spread may come from that.", "HSE06": 2.84, "HISS": 3.1, "r²SCAN": 3.0}, {"member": "25%: a vacancy of O, with Al₀.₂₅Ga₀.₇₅N", "HSE06": 2.77, "HISS": 3.05, "r²SCAN": 2.92}], "agreement": {"margin": 0.05, "all methods": {"on_each_member's_sign": {"agree": 2, "disagree": 0}, "on_each_pair's_order": {"agree": 0, "disagree": 0, "too_close_to_tell": 1}}, "HISS against HSE06": {"on_each_member's_sign": {"agree": 2, "disagree": 0}, "on_each_pair's_order": {"agree": 0, "disagree": 0, "too_close_to_tell": 1}, "mean_difference": 0.27, "mean_absolute_difference_as_percent_of_the_mean_size": 9.6, "mean_absolute_difference_in_changes_between_members_as_percent_of_their_mean_size": 28.6}, "r²SCAN against HSE06": {"on_each_member's_sign": {"agree": 2, "disagree": 0}, "on_each_pair's_order": {"agree": 1, "disagree": 0}, "mean_difference": 0.155, "mean_absolute_difference_as_percent_of_the_mean_size": 5.5, "mean_absolute_difference_in_changes_between_members_as_percent_of_their_mean_size": 14.3}}}]}